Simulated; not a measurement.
{"formula": "GdSi2", "space_group": "I4_1/amd", "property": "plasma frequency and Fermi velocity", "method": {"name": "r²SCAN", "program": "The DFT code and BoltzTraP2 26.3.1", "known_error": "In our tests on 28 metals, its plasma frequencies missed the measured ones by 13% in the median and were mostly too high, most of all in the magnets Fe and FeSn, at 1.7 and 2.6 times the measured."}, "notes": ["BoltzTraP2 interpolated the bands from 2018 irreducible k-points. The sums over the Fermi surface are at 300 K, without spin–orbit coupling. The plasma frequency is Drude's, unscreened. All electrons are taken to have one mean free path λ, which isn't calculated. Correlations that make electrons heavier are left out.", "These are the figures of the magnetic order that is given, and can change much with that order.", "The remaining notes are on the crystal's structure and ground state.", "r²SCAN can choose the wrong magnetic order in a metal."], "caution": "The crystal's structure or ground state is in some doubt; see the notes after the results.", "structure": {"origin_choice": 2, "cell": {"a": 4.077, "c": 14.03}, "sites": [["Gd", "4a", 0, 0.75, 0.125], ["Si", "8e", 0, 0.25, 0.2912]], "relaxed_in": "r²SCAN", "starting_structure": "a calculated one from the Materials Project"}, "values": {"plasma_frequency_eV": 4.61, "rms_fermi_velocity_1e5_m_per_s": 5.87, "resistivity_times_mean_free_path_1e-16_ohm_m2": 14.4, "lowest_plasma_frequency_eV": 4.32, "highest_plasma_frequency_eV": 5.14, "resistivity_times_mean_free_path_along_best_axis_1e-16_ohm_m2": 11.8, "resistivity_times_mean_free_path_along_worst_axis_1e-16_ohm_m2": 16.2}, "ground_state": {"method": "r²SCAN", "program": "dft", "energy_above_hull_meV_per_atom": 41, "magnetic_order": "antiferromagnetic"}, "notes_on_the_results": {"notes": ["The plasma frequency is 4.32 eV in the ab plane and 5.14 along c, with a root mean square of 4.61. On their own k-mesh, these sums have 0.46 states per eV and atom at the Fermi level.", "The resistivity times λ is 16.2 × 10⁻¹⁶ Ω m² in the ab plane and 11.8 along c, with a harmonic mean of 14.4.", "The remaining notes are on the crystal's structure and ground state.", "In its magnetic order, a distortion strains the crystal by up to 0.5%, which is averaged out in the structure that is given."]}, "run_times": {"this_property": ["r²SCAN single point with band energies, 8 runs (12 atoms, 432 k-points, spin-polarised): from 21 s (bands at 111 k-points) to 68 s (bands at 1,009 k-points) on 16 vCPUs (AMD EPYC), summing to 5.8 min.", "BoltzTraP2, band interpolation and Boltzmann transport, 4 runs (12 atoms): from 6 s (10 bands, 111 irreducible k-points) to 33 s (12 bands, 2,018 irreducible k-points) on 4 vCPUs (AMD EPYC), summing to 61 s.", "Together these used 96 vCPU-minutes."]}}